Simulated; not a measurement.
{"formula": "C8H10Mn3N8O10", "space_group": "P2_1/c", "property": "altermagnetism and spin splitting", "method": {"name": "r²SCAN+rVV10", "program": "dft", "known_error": "Its classing of a given order agreed with a second analysis for all 137 antiferromagnets in our tests, and r²SCAN overstated the largest splitting by 40% in the one metal that we set against photoemission (Yang et al., arXiv:2405.12575)."}, "notes": ["These values belong to the calculated collinear order, which may well not be the real one, and another order would have others.", "The remaining notes are on the crystal's structure and ground state.", "Without a U, the gap in r²SCAN+rVV10 of a compound with moments on an open d shell can be several times too narrow.", "r²SCAN+rVV10 can choose the wrong magnetic order, or give one to a crystal that really has none."], "caution": "Some of these results are doubtful; see the notes after them.", "structure": {"cell": {"a": 11.999, "b": 9.378, "c": 6.931, "beta": 97.44}, "sites": [["Mn", "2a", 0, 0, 0], ["Mn", "4e", 0.3829, 0.0068, 0.6257], ["C", "4e", 0.222, 0.0472, 0.2427], ["C", "4e", 0.2313, 0.6027, 0.6786], ["C", "4e", 0.3083, 0.7138, 0.7194], ["C", "4e", 0.4214, 0.7292, 0.8272], ["O", "4e", 0.1384, 0.1172, 0.1679], ["O", "4e", 0.2956, 0.0975, 0.3737], ["O", "4e", 0.3548, 0.1286, 0.8725], ["O", "4e", 0.4679, 0.6214, 0.9143], ["O", "4e", 0.4671, 0.6494, 0.3302], ["N", "4e", 0.0573, 0.0773, 0.7249], ["N", "4e", 0.1407, 0.6601, 0.5705], ["N", "4e", 0.1582, 0.7021, 0.0475], ["N", "4e", 0.2593, 0.6679, 0.1361], ["H", "4e", -0.0102, 0.1062, 0.6275], ["H", "4e", 0.1004, 0.0019, 0.6597], ["H", "4e", 0.1065, 0.1662, 0.7432], ["H", "4e", 0.3254, 0.2272, 0.8648], ["H", "4e", 0.4157, 0.1299, 0.9821]], "relaxed_in": "r²SCAN+rVV10", "starting_structure": "a measured one from the Crystallography Open Database"}, "values": {"is_altermagnet": true, "largest_spin_moment_within_a_sphere_μB": 4.23, "wave_type": "d", "mean_splitting_in_the_top_1_eV_of_filled_states_eV": 0.014, "mean_splitting_in_the_bottom_1_eV_of_empty_states_eV": 0.01, "largest_splitting_in_those_filled_states_eV": 0.091, "is_clearly_below_other_sorts_of_order": false, "best_other_order_less_best_altermagnet_meV_per_magnetic_atom": 0.4}, "ground_state": {"method": "r²SCAN+rVV10", "program": "dft", "energy_above_hull_meV_per_atom": 143, "magnetic_order": "antiferromagnetic", "kind_of_order_is_decided_in_this_method": false}, "notes_on_the_results": {"notes": ["In the calculated order, spins are parallel out to 3.49 Å, and opposed in all of the Mn1–Mn2 pairs at 5.56 Å and in none of the Mn2–Mn2 pairs at 5.57 Å. An element's sites are numbered as they come in the structure. The real crystal's pattern can be another.", "It is an altermagnet, of d-wave type. No translation or inversion takes one spin's atoms to the other's, but a twofold screw rotation does. So the two spins' bands are split, with a sign that changes across two surfaces through Γ. Of the orders that were searched, the best that isn't an altermagnet lies within 0.5 meV per Mn of it, which is too close to rank. An order that alternates from cell to cell is no altermagnet. For each of the 7 distinct ways to double the cell, the one that is most like this order was also run, with no atom moved from this order's own relaxed structure. The lowest of those, which alternates across the (010) planes, lies within 0.5 meV per Mn of it, which is too close to rank. The energy that is given for the best other order counts the lowest of the doubled cells too.", "The splittings leave out spin–orbit coupling, and are between each band and the same band of the other spin at its k-point. A mean splitting is over a mesh of 251 k-points that is skewed to keep off the planes where symmetry allows no splitting. The largest splitting found in the top 1 eV of the filled states is 0.091 eV, between −0.95 and −0.86 eV from the valence top, at a point near k = (0.23, 0.25, −0.43). Bands are paired in order of energy, which understates a splitting where they cross. Here k is in the reciprocal axes of the conventional cell.", "The remaining notes are on the crystal's structure and ground state.", "Its volume ends 8% smaller than in the measured structure from which it began.", "The magnetic order is undecided, since the lowest states are too close to rank with confidence.", "The gap depends on the order: in r²SCAN+rVV10 and on the same k-points, another state, with a net moment of 5.0 μB per formula unit, has a gap that is 0.06 eV narrower."]}, "run_times": {"this_property": ["r²SCAN+rVV10 single point with band energies (78 atoms, 60 k-points, bands at 125 k-points, spin-polarised): 2.8 min on 16 vCPUs (AMD EPYC).", "r²SCAN+rVV10 single point, 8 runs (spin-polarised): from 38 s (78 atoms, 32 k-points) to 1.7 min (156 atoms, 16 k-points) on 16 vCPUs (AMD EPYC), summing to 9.3 min.", "Together these used 3.2 vCPU-hours."]}}